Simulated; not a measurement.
{"series": "Loss of a proton from Cr(III) with 1 × malonate, at a net charge of q", "what_changes": "the net charge q, by protons", "about": "These values are gathered from the members' own records, and the series may have further members that aren't given here. A pair of members is compared in the methods that have both. The methods disagree on it if two put it in opposite orders, each by more than any stated margin, and it's otherwise too close to tell if one is within that margin. Signs are counted likewise. A percentage is null where the mean size is within the margin. Agreement between methods doesn't show that they're right.", "quantities": [{"quantity": "pKa, with 12 outer waters", "methods_and_checks": ["Single points in def2-TZVPD and SMD water, with any CCSD(T) in a local approximation (DLPNO) and near its basis limit, on B3LYP-D4's structures and vibrations of the lowest forms that a learned potential proposed, at 25 °C. Any CCSD(T) has ωB97M-V's outer waters. All methods share their arrangements, which scatter by about 6 kJ/mol a solute, so small differences between members may be chance. Against 183 pKa values of complexes and oxoacids that were measured, or follow from measured constants, ωB97M-V's values with 12 outer waters were 1.6 powers of ten off on average (26% of their mean size), with a mean error of −0.3. The other methods' average misses were: PBE0-D3(BJ) 2.2, r²SCAN-D4 2.6, CCSD(T) 2.1 (on 81). Between like-charged cases that differ only in the ion or the ligand, the 1548 changes were off by 55% of their measured mean size, and 90% of the 1221 of a power of ten or more had the right sign. Within one oxidation state, the 563 changes were off by 80% of their measured mean size, and 85% of the 362 of a power of ten or more had the right sign. The check of ωB97M-V, whose marks were 2 powers of ten, 50% and 85%, was missed. "], "members": [{"member": "q = +2", "note": "[Cr(C₃H₃O₄)(H₂O)₄]²⁺ ⇌ [Cr(C₃H₂O₄)(H₂O)₄]⁺ + H⁺.", "ωB97M-V": -1.4, "PBE0-D3(BJ)": -2.3, "r²SCAN-D4": -2.6}, {"member": "q = +1", "note": "[Cr(C₃H₂O₄)(H₂O)₄]⁺ ⇌ [Cr(C₃H₂O₄)(OH)(H₂O)₃] + H⁺.", "ωB97M-V": 6.5, "PBE0-D3(BJ)": 6.6, "r²SCAN-D4": 5.7}], "agreement": {"margin": 0.5, "all methods": {"on_each_member's_sign": {"agree": 2, "disagree": 0}, "on_each_pair's_order": {"agree": 1, "disagree": 0}}, "PBE0-D3(BJ) against ωB97M-V": {"on_each_member's_sign": {"agree": 2, "disagree": 0}, "on_each_pair's_order": {"agree": 1, "disagree": 0}, "mean_difference": -0.4, "mean_absolute_difference_as_percent_of_the_mean_size": 12.7, "mean_absolute_difference_in_changes_between_members_as_percent_of_their_mean_size": 12.7}, "r²SCAN-D4 against ωB97M-V": {"on_each_member's_sign": {"agree": 2, "disagree": 0}, "on_each_pair's_order": {"agree": 1, "disagree": 0}, "mean_difference": -1.0, "mean_absolute_difference_as_percent_of_the_mean_size": 25.3, "mean_absolute_difference_in_changes_between_members_as_percent_of_their_mean_size": 5.1}}}, {"quantity": "pKa, with no outer waters", "methods_and_checks": ["Single points in def2-TZVPD and SMD water, with any CCSD(T) in a local approximation (DLPNO) and near its basis limit, on B3LYP-D4's structures and vibrations of the lowest forms that a learned potential proposed, at 25 °C. Each species' form was chosen by ωB97M-V, allowing for outer waters, and so needn't be its lowest without them, or in another method. Against 184 pKa values of complexes and oxoacids that were measured, or follow from measured constants, ωB97M-V's values with no outer waters were 3.7 powers of ten off on average (61% of their mean size), with a mean error of −1.6. The other methods' average misses were: PBE0-D3(BJ) 3.7, r²SCAN-D4 3.6, LC-ωPBE-D3(BJ) 3.8, CCSD(T) 4.3 (on 98). Between like-charged cases that differ only in the ion or the ligand, the 1583 changes were off by 91% of their measured mean size, and 87% of the 1256 of a power of ten or more had the right sign. Within one oxidation state, the 564 changes were off by 118% of their measured mean size, and 85% of the 363 of a power of ten or more had the right sign. The check of ωB97M-V, whose marks were 2 powers of ten, 50% and 85%, was missed. "], "members": [{"member": "q = +2", "note": "[Cr(C₃H₃O₄)(H₂O)₄]²⁺ ⇌ [Cr(C₃H₂O₄)(H₂O)₄]⁺ + H⁺.", "ωB97M-V": -7.4, "PBE0-D3(BJ)": -5.1, "r²SCAN-D4": -6.2, "LC-ωPBE-D3(BJ)": -5.0}, {"member": "q = +1", "note": "[Cr(C₃H₂O₄)(H₂O)₄]⁺ ⇌ [Cr(C₃H₂O₄)(OH)(H₂O)₃] + H⁺.", "ωB97M-V": 0.5, "PBE0-D3(BJ)": 3.2, "r²SCAN-D4": 1.5, "LC-ωPBE-D3(BJ)": 3.3}], "agreement": {"margin": 0.5, "all methods": {"on_each_member's_sign": {"agree": 1, "disagree": 0, "too_close_to_tell": 1}, "on_each_pair's_order": {"agree": 1, "disagree": 0}}, "PBE0-D3(BJ) against ωB97M-V": {"on_each_member's_sign": {"agree": 1, "disagree": 0, "too_close_to_tell": 1}, "on_each_pair's_order": {"agree": 1, "disagree": 0}, "mean_difference": 2.5, "mean_absolute_difference_as_percent_of_the_mean_size": 63.3, "mean_absolute_difference_in_changes_between_members_as_percent_of_their_mean_size": 5.1}, "r²SCAN-D4 against ωB97M-V": {"on_each_member's_sign": {"agree": 1, "disagree": 0, "too_close_to_tell": 1}, "on_each_pair's_order": {"agree": 1, "disagree": 0}, "mean_difference": 1.1, "mean_absolute_difference_as_percent_of_the_mean_size": 27.8, "mean_absolute_difference_in_changes_between_members_as_percent_of_their_mean_size": 2.5}, "LC-ωPBE-D3(BJ) against ωB97M-V": {"on_each_member's_sign": {"agree": 1, "disagree": 0, "too_close_to_tell": 1}, "on_each_pair's_order": {"agree": 1, "disagree": 0}, "mean_difference": 2.6, "mean_absolute_difference_as_percent_of_the_mean_size": 65.8, "mean_absolute_difference_in_changes_between_members_as_percent_of_their_mean_size": 5.1}}}]}